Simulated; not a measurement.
{"formula": "NiIBr", "space_group": "P6_3mc", "property": "refractive index and optical absorption", "method": {"name": "r²SCAN+U+rVV10 by independent particles, moved to HSE06's gap, without excitons, local fields, phonons or spin–orbit coupling", "program": "dft", "known_error": "We have no test on magnets, and in our tests on 54 other crystals with direct gaps over 1.2 eV, it missed the refractive index measured below the gap by 3% on average."}, "notes": ["In a magnet one shift for all transitions is crude, and those within an ion's own shell, which colour many such crystals, are missing. Local fields would lower the index and the absorption most for light polarised perpendicular to its layers. In our tests on four layered semiconductors, that index less the one within the layers was 0.2 to 0.6 too high, so a large birefringence may be half the real one, and a small one many times too small or of the wrong sign. If p, d or f levels of I form a band edge, spin–orbit coupling mixes them, which can brighten a weak or forbidden transition, though not one that parity forbids.", "Spin–orbit coupling, which is left out, narrows the band gap by an estimated 0.39 eV, and may move the onsets by as much. A solar cell's efficiency could be far from this one.", "The onsets share the error of HSE06's gap. In our tests on 44 magnetic insulators of 3d metals, HSE06 missed the measured gap, mostly an edge of absorption, by 0.7 eV on average, and was usually too wide.", "Coordinates of k are in the reciprocal axes of the conventional cell.", "The remaining notes are on the crystal's structure and ground state.", "A non-collinear magnetic order, of which none was calculated, may be lower.", "In our tests on five chlorides and bromides, the gap in r²SCAN with a U was up to 1.5 eV too narrow.", "With spin–orbit coupling a gap in r²SCAN+U+rVV10 is usually too narrow, so it needn't be nearer the real one than the gap without.", "r²SCAN+U+rVV10 can choose the wrong magnetic order, or give one to a crystal that really has none."], "values": {"refractive_index_at_long_wavelengths": 2.26, "electronic_permittivity": 5.11, "refractive_index_at_589_nm": 2.4, "refractive_index_at_589_nm_by_polarisation": {"across c": 2.44, "along c": 2.31}, "birefringence_at_long_wavelengths": 0.105, "birefringence_at_589_nm": 0.131, "abbe_number": null, "onset_of_direct_absorption_at_1_per_μm_eV": 2.97, "onset_above_band_gap_eV": 0.6, "onset_of_direct_absorption_at_10_per_μm_eV": 3.22, "direct_absorption_at_589_nm_per_μm": 0, "efficiency_of_an_ideal_solar_cell_0.5_μm_thick_by_direct_absorption_percent": 5.3}, "structure": {"cell": {"a": 3.819, "c": 12.698}, "sites": [["Ni", "2b", "1/3", "2/3", 0], ["I", "2a", 0, 0, 0.1247], ["Br", "2b", "1/3", "2/3", 0.3905]], "relaxed_in": "r²SCAN+U+rVV10 (U = 2.4 eV on Ni)", "starting_structure": "a calculated one, made by putting other elements into a structure from the Materials Project or the Crystallography Open Database and relaxing it with the learned potential PET-OMat"}, "ground_state": {"method": "r²SCAN+U+rVV10", "program": "dft", "energy_above_hull_meV_per_atom": 26, "magnetic_order": "antiferromagnetic"}, "notes_on_the_results": {"notes": ["Every transition is moved up by 0.76 eV, which makes the least direct gap 2.67 eV, as in HSE06. The band gap in HSE06 is 2.38 eV, and without phonons nothing is absorbed between the two.", "The transition across r²SCAN+U+rVV10's least direct gap, at a point near k = (0.17, 0, 0.33), is weak: its Kane energy 2|p|²/m is 0.02 eV, as a mean over polarisations (0.04 across c and 0.00 along c). The first transition at that point whose mean Kane energy is 1 eV or more lies 0.94 eV higher.", "The polarisations' onsets lie close together: their spread, from where one reaches 1 per μm to where all do, is 0.07 eV.", "Up to 10 eV, the mean ε₂, smoothed by 0.1 eV, has peaks of 4.8 at 3.5 eV, 3.0 at 5.2 eV, 7.9 at 7.4 eV and 7.1 at 8.5 eV.", "The mean index rises by 0.1460 from 656 to 486 nm, for an Abbe number of 9.6, which doesn't count, since the crystal absorbs at or near those wavelengths.", "Sunlight (AM1.5G) offers 7.8 mA/cm² above the band gap of 2.38 eV, of which a film 500 nm thick on a mirror, with no reflection at its front, absorbs 2.8 by direct transitions. With only the radiative loss of a perfect absorber with that gap, a film's efficiency would be 5.3%.", "The remaining notes are on the crystal's structure and ground state.", "The crystal's relaxation began in space group Cmc2_1 with 6 atoms in the primitive cell, and ended within 0.03 Å of the higher symmetry of space group P6_3mc."]}, "run_times": {"this_property": ["HSE06 single point with band energies (6 atoms, 60 k-points, bands at 9 k-points, spin-polarised): 2.1 min on 16 vCPUs (Intel Xeon).", "r²SCAN+U+rVV10 single point with independent-particle optics (6 atoms, 300 k-points, 82 bands, k·p interpolation between the k-points, spin-polarised): 65 s on 16 vCPUs (Intel Xeon).", "r²SCAN+U+rVV10 single point with independent-particle optics (6 atoms, 300 k-points, 1 k-point for the optics, 22 empty bands, spin-polarised): 33 s on 16 vCPUs (AMD EPYC).", "Together these used 60 vCPU-minutes."]}}